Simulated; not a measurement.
{"reaction": "Zr(OMe)4(NMe3) → Zr(OMe)4 + NMe3", "what": "Loss of NMe3 from tetramethoxo(trimethylamine)zirconium as a neutral molecule, in the gas", "ligands": {"OMe": "methoxo", "NMe3": "trimethylamine"}, "about": "Each species is calculated as one uncharged molecule in vacuum, in its lowest form found, whatever its form in a real solid, liquid or vapour. Molecules are chosen to fill series, and some have never been made.", "series": ["Loss of NMe3 from M(OMe)4(NMe3) as a neutral molecule, in the gas", "Loss of L from Zr(OMe)4L as a neutral molecule, in the gas", "Loss of NMe3 from Zr(NMe3)Z4 as a neutral molecule, in the gas"], "method": {"program": "The DFT code, in Gaussian basis sets, with all electrons and scalar relativity (X2C).", "structures": "Shapes, conformers and spins were searched with the learned potential OrbMol-v2. The lowest few of each spin were then relaxed in PBE0-D3(BJ), which also gave the harmonic vibrations. That used x2c-TZVPPall on C and H, and the energies' basis on other atoms.", "energies": "Single points on those structures, each with a search for lower electronic states, in x2c-TZVPPall (quadruple zeta from K on) with added diffuse functions, and with no counterpoise correction. Open shells are unrestricted, and so is a singlet where that lowers it. Each species has the spin that is lowest in ωB97M-V, which is the main method. ωB97M(2) is a double hybrid.", "CCSD(T)": "On restricted Hartree–Fock orbitals, in x2c-TZVPPall, plus MP2's change on going to x2c-QZVPPall with added diffuse functions. Hf to Hg instead have cc-pwCVTZ-PP and cc-pwCVQZ-PP, with core potentials. The valence is correlated, with any shells just under it, and the rest is frozen. It isn't extrapolated to a complete basis.", "thermal_terms": "An ideal gas at 1 bar, of rigid rotors with PBE0-D3(BJ)'s unscaled harmonic vibrations. The entropy of modes under about 100 cm⁻¹ is damped by Grimme's formula. Only one conformer counts, so entropies and free energies of floppy molecules are rough. All the methods share these terms, and the spin–orbit shift.", "charges_and_bond_orders": "Intrinsic charges and spin populations come from the DFT code's own form of intrinsic atomic orbitals, and bond orders are Wiberg–Mayer indices in similar orbitals.", "spin_orbit_coupling": "Its shift is that of self-consistent two-component PBE0, in a triple-zeta basis with spin–orbit core potentials on heavy atoms. A light degenerate radical has its first-order lowering instead, and a free F, Cl or Br atom has its hydride's shift plus that lowering (an atom's from the DFT code's built-in PBE atom)."}, "check_against_measurements": "This reaction counts as unchecked, as the check had too few cases like it. On 25 measured binding enthalpies of neutral ligands (mostly CO on transition metals, and amines and ethers on group 13), ωB97M-V is off by a mean of 13 kJ/mol (12%), and misses the marks that were set beforehand.", "check_of_the_search": "Of 139 random reactions that were searched again, with 2.5 times the effort and other random starts, 0 of 263 species and 2 of 32 saddles came out over 4 kJ/mol lower. The largest fall in a barrier was 41 kJ/mol (13%). The reaction enthalpies moved by a mean of 0.1 kJ/mol (0.04%). That leaves out 1 whose repeat hadn't ended.", "products_less_reactants": {"enthalpy_at_298_K_kJ_per_mol": {"ωB97M-V": 71.8, "PBE0-D3(BJ)": 63.4, "r²SCAN-D4": 67.9, "ωB97M(2)": 72.2, "CCSD(T)": 76.2}, "agreement": "The 5 values agree on its sign. They span 13 kJ/mol, or 18% of ωB97M-V's.", "its_parts_kJ_per_mol": {"ωB97M-V electronic energy": 78.3, "spin–orbit shift": 0.0, "PBE0-D3(BJ) zero-point energy": -6.0, "heating to 298 K": -0.4}, "PBE0-D3(BJ)_entropy_at_298_K_J_per_mol_K": 154, "ωB97M-V_Gibbs_energy_at_1_bar_kJ_per_mol": {"298 K": 26, "500 K": -6, "700 K": -38}, "D3(BJ)_dispersion's_part_of_PBE0's_value_kJ_per_mol": 27.6}, "the_broken_bond_in_PBE0-D3(BJ)": {"ligand": "NMe3", "distances_Å": {"Zr–N": 2.508}, "bond_order": 0.23, "relaxed_force_constant_N_per_m": 63, "ligand's_intrinsic_charge_e": 0.13, "ligand's_Bader_charge_e": 0.06, "electronic_energy_to_part_the_unrelaxed_fragments_kJ_per_mol": 109, "their_relaxation_afterwards_kJ_per_mol": {"the rest": -36, "the ligand": -2}}, "ceilings_on_the_rate": {"method": "A rough ceiling, as no path was searched: the equilibrium constant, times the rate at which the two products would rejoin if every collision of hard spheres 5 Å across did so, and at most kT/h. A barrier to rejoining, a change of spin or the need to line up makes the real rate lower, perhaps by powers of ten. It's the forward rate alone, in the high-pressure limit, so a small molecule at a reactor's pressure can be far slower, and a surface far faster. The rates aren't checked against measurements, and an error of 10 kJ/mol changes one 8-fold at 300 °C. The methods share their entropies, whose error can be tenfold too, and isn't in the spread.", "200 °C": {"log10_of_the_rate_per_s": {"ωB97M-V": 10.0, "PBE0-D3(BJ)": 10.9, "r²SCAN-D4": 10.4, "ωB97M(2)": 9.9, "CCSD(T)": 9.5}, "spread_across_methods_in_powers_of_ten": 1.4, "in_ωB97M-V": {"set_by": "the products' parting", "ΔH_kJ_per_mol": 69, "log10_of_the_prefactor_of_exp(−ΔH/RT)_per_s": 17.6}}, "300 °C": {"log10_of_the_rate_per_s": {"ωB97M-V": 11.3, "PBE0-D3(BJ)": 12.1, "r²SCAN-D4": 11.7, "ωB97M(2)": 11.3, "CCSD(T)": 10.9}, "spread_across_methods_in_powers_of_ten": 1.2, "in_ωB97M-V": {"set_by": "the products' parting", "ΔH_kJ_per_mol": 68, "log10_of_the_prefactor_of_exp(−ΔH/RT)_per_s": 17.5}}, "400 °C": {"log10_of_the_rate_per_s": {"ωB97M-V": 12.3, "PBE0-D3(BJ)": 12.9, "r²SCAN-D4": 12.6, "ωB97M(2)": 12.2, "CCSD(T)": 11.9}, "spread_across_methods_in_powers_of_ten": 1.0, "in_ωB97M-V": {"set_by": "the products' parting", "ΔH_kJ_per_mol": 66, "log10_of_the_prefactor_of_exp(−ΔH/RT)_per_s": 17.4}}}, "species": [{"species": "Zr(OMe)4(NMe3)", "name": "tetramethoxo(trimethylamine)zirconium", "formula": "C7H21NO4Zr", "spin": "singlet", "starts_relaxed": {"by the learned potential": 56, "by DFT, until clearly higher": 2}, "in_PBE0-D3(BJ)": {"bonds_to_the_centre": [{"ligand": "OMe", "count": 2, "distances_Å": {"Zr–O": 1.971}, "bond_order": 0.83, "relaxed_force_constant_N_per_m": 233, "ligand's_intrinsic_charge_e": -0.46}, {"ligand": "OMe", "count": 1, "distances_Å": {"Zr–O": 1.93}, "bond_order": 0.99, "relaxed_force_constant_N_per_m": 357, "ligand's_intrinsic_charge_e": -0.38}, {"ligand": "OMe", "count": 1, "distances_Å": {"Zr–O": 1.959}, "bond_order": 0.86, "relaxed_force_constant_N_per_m": 234, "ligand's_intrinsic_charge_e": -0.45}, {"ligand": "NMe3", "count": 1, "distances_Å": {"Zr–N": 2.508}, "bond_order": 0.23, "relaxed_force_constant_N_per_m": 63, "ligand's_intrinsic_charge_e": 0.13}], "angles_degrees": {"N–Zr–O": [80, 81, 82, 178], "O–Zr–O": [98, 99, 100, 117, 118]}, "centre's_charge_e": {"intrinsic": 1.61, "Bader": 2.65}, "dipole_moment_D": 1.32, "highest_filled_level_eV": -7.12, "orbital_gap_eV": 6.85, "zero_point_energy_kJ_per_mol": 755.3, "entropy_at_298_K_J_per_mol_K": 658, "strongest_harmonic_infrared_bands_[cm⁻¹,km/mol]": [[1186, 357], [1193, 412], [1201, 340], [1248, 360], [2984, 410]], "atoms_Å": "Zr 0.000 0.000 0.000; C -1.184 2.795 1.025; O -1.120 1.437 0.751; H -2.026 3.262 0.500; H -0.269 3.316 0.717; H -1.323 2.972 2.099; C 2.063 -1.596 1.913; O 0.904 -1.206 1.260; H 1.954 -1.495 3.000; H 2.298 -2.646 1.699; H 2.925 -0.991 1.606; C 2.577 1.871 -0.909; O 1.510 1.084 -0.518; H 3.520 1.488 -0.502; H 2.454 2.902 -0.559; H 2.668 1.895 -2.001; C -0.427 -0.930 -3.110; O -0.511 -0.734 -1.742; H -1.343 -0.596 -3.612; H 0.413 -0.375 -3.545; H -0.284 -1.991 -3.347; C -2.155 -1.193 2.180; N -1.980 -1.351 0.739; C -1.742 -2.755 0.418; C -3.169 -0.875 0.039; H -2.312 -0.140 2.407; H -3.016 -1.774 2.537; H -1.255 -1.534 2.689; H -1.595 -2.858 -0.656; H -2.592 -3.379 0.728; H -0.842 -3.092 0.931; H -3.321 0.179 0.269; H -3.021 -0.984 -1.035; H -4.058 -1.445 0.340"}}, {"species": "Zr(OMe)4", "name": "tetramethoxozirconium", "formula": "C4H12O4Zr", "spin": "singlet", "starts_relaxed": {"by the learned potential": 32, "by DFT, until clearly higher": 1}, "in_PBE0-D3(BJ)": {"bonds_to_the_centre": [{"ligand": "OMe", "count": 4, "distances_Å": {"Zr–O": 1.925}, "bond_order": 0.95, "relaxed_force_constant_N_per_m": 377, "ligand's_intrinsic_charge_e": -0.4}], "angles_degrees": {"O–Zr–O": [109, 110]}, "centre's_charge_e": {"intrinsic": 1.61, "Bader": 2.65}, "dipole_moment_D": 0.03, "highest_filled_level_eV": -7.53, "orbital_gap_eV": 7.26, "zero_point_energy_kJ_per_mol": 433.3, "entropy_at_298_K_J_per_mol_K": 524, "strongest_harmonic_infrared_bands_[cm⁻¹,km/mol]": [[217, 103], [521, 440], [1214, 2109], [3001, 506], [3067, 322]], "atoms_Å": "Zr 0.000 0.000 0.000; C -1.742 -0.353 2.793; O -1.010 -0.211 1.626; H -2.672 -0.900 2.606; H -1.169 -0.903 3.548; H -2.002 0.626 3.211; C -1.536 -1.560 -2.483; O -0.898 -0.911 -1.440; H -0.898 -2.345 -2.902; H -2.468 -2.024 -2.142; H -1.782 -0.857 -3.287; C 3.031 -1.268 0.408; O 1.761 -0.743 0.234; H 3.212 -2.089 -0.294; H 3.156 -1.656 1.424; H 3.796 -0.502 0.240; C 0.242 3.221 -0.722; O 0.145 1.873 -0.421; H 1.284 3.504 -0.905; H -0.339 3.462 -1.619; H -0.137 3.833 0.103"}}, {"species": "NMe3", "name": "trimethylamine", "formula": "C3H9N", "smiles": "CN(C)C", "spin": "singlet"}], "run_times": ["search over shapes, conformers and spins, with the learned potential OrbMol-v2, 3 runs (13 to 34 atoms): 18 to 690 s each on 4 vCPUs (AMD EPYC).", "PBE0-D3(BJ) relaxations and vibrations, in the DFT code (34 atoms): 510 s on 16 vCPUs (AMD EPYC).", "single points in four functionals, with PBE0's charges and bond orders, in the DFT code (34 atoms): 240 s on 16 vCPUs (AMD EPYC).", "PBE0-D3(BJ) relaxations and vibrations, in the DFT code (21 atoms): 233 s on 8 vCPUs (AMD EPYC).", "single points in four functionals, with PBE0's charges and bond orders, in the DFT code (21 atoms): 159 s on 8 vCPUs (AMD EPYC).", "PBE0-D3(BJ) relaxations and vibrations, in the DFT code (13 atoms): 19 s on 4 vCPUs (AMD EPYC).", "single points in four functionals, with PBE0's charges and bond orders, in the DFT code (13 atoms): 40 s on 4 vCPUs (AMD EPYC).", "PBE0 single points without and with spin–orbit coupling, in the DFT code (34 atoms): 33 s on 16 vCPUs (AMD EPYC).", "CCSD(T) in a triple-zeta basis, and MP2 in a quadruple-zeta one, in the DFT code (34 atoms): 61 s on one H200.", "PBE0 single points without and with spin–orbit coupling, in the DFT code (21 atoms): 18 s on 8 vCPUs (AMD EPYC).", "CCSD(T) in a triple-zeta basis, and MP2 in a quadruple-zeta one, in the DFT code (21 atoms): 537 s on 32 vCPUs (AMD EPYC).", "PBE0 single points without and with spin–orbit coupling, in the DFT code (13 atoms): 5 s on 4 vCPUs (AMD EPYC).", "CCSD(T) in a triple-zeta basis, and MP2 in a quadruple-zeta one, in the DFT code (13 atoms): 22 s on 8 vCPUs (AMD EPYC).", "PBE0-D3(BJ) single points of the two unrelaxed fragments, in the DFT code (21 atoms): 21 s on 8 vCPUs (AMD EPYC)."]}